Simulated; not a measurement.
{"formula": "AgSCN", "space_group": "Pnnm", "property": "electronic permittivity and Born charges", "method": {"name": "HSE06 perturbation theory, with the ions held, on the structure from r²SCAN", "program": "dft", "known_error": "In our tests of HSE06 on 19 crystals without moments, the electronic permittivity was typically 2% from the measured one, and at worst 35% too low."}, "notes": ["The indices and the reflectance, at normal incidence, hold well below the gap and above the vibrations, and the polarisability is by Clausius and Mossotti's relation. A single permittivity is a mean over directions, and the single index and the reflectance follow from the mean electronic permittivity. The principal indices are listed lowest first, and the birefringence is their spread.", "Tensors have x along a and y in the plane of a and b, and a Born tensor is that of the atom at its site's listed position, with a row for each direction of the field.", "The structure's stability wasn't tested in HSE06.", "The remaining notes are on the crystal's structure and ground state.", "r²SCAN puts Cu's and Ag's filled d levels too high, so such a compound's gap is typically 0.6 to 1.1 eV too narrow, and can close."], "structure": {"cell": {"a": 6.939, "b": 11.259, "c": 4.143}, "sites": [["Ag", "4g", 0.1681, 0.1443, 0], ["C", "4g", 0.3461, 0.8719, 0], ["N", "4g", 0.2492, 0.9567, 0], ["S", "4g", 0.4777, 0.7498, 0]], "relaxed_in": "r²SCAN", "starting_structure": "a calculated one from the Materials Project"}, "values": {"electronic_permittivity": 3.46, "refractive_index": 1.86, "principal_refractive_indices": [1.742, 1.86, 1.97], "birefringence": 0.228, "reflectance_below_the_gap": 0.09, "electronic_polarisability_Å3_per_formula_unit": 8.7, "electronic_permittivity_tensor": [[3.46, 0, 0], [0, 3.88, 0], [0, 0, 3.03]], "born_charges_e": [{"site": "Ag", "mean": 1.12, "tensor": [[1.2, 0.11, 0], [-0.22, 1.14, 0], [0, 0, 1.02]]}, {"site": "C", "mean": 0.63, "tensor": [[0.54, -1.01, 0], [-1.08, 1.51, 0], [0, 0, -0.17]]}, {"site": "N", "mean": -0.98, "tensor": [[-1.0, 0.49, 0], [0.57, -1.59, 0], [0, 0, -0.34]]}, {"site": "S", "mean": -0.77, "tensor": [[-0.74, 0.19, 0], [0.4, -1.06, 0], [0, 0, -0.51]]}]}, "ground_state": {"method": "r²SCAN", "program": "dft", "energy_above_hull_meV_per_atom": 276, "magnetic_order": "none"}, "notes_on_the_results": {"notes": ["The remaining notes are on the crystal's structure and ground state.", "Another structure of this formula, a measured one (COD 8100412) in space group C2/c, lies 7 meV per atom below the crystal."]}, "run_times": {"this_property": ["HSE06 single point (16 atoms, 16 k-points): 26 s on 16 vCPUs (Intel Xeon).", "HSE06 DFPT permittivity and Born charges with their ground state (16 atoms, 16 k-points, further k-points of its own for the field's response): 89 s on 16 vCPUs (Intel Xeon).", "Together these used 31 vCPU-minutes."]}}